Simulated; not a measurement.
{"formula": "ScZn2Ga", "space_group": "P4/mmm", "property": "orbital make-up of the electronic states", "method": {"name": "r²SCAN, with Löwdin's projections of the states", "program": "our DFT code", "known_error": "In our tests on 61 crystals, our DFT code and VASP agreed within 0.05 eV on a centre and 1 point on a share nine times in ten, but another choice of orbitals often changes a share by 10 to 60% of itself, and typically moves a centre by 0.1 eV, or by 0.3 for an early metal's d and 0.7 for a metal's p."}, "notes": ["Our DFT code projects the states on free atoms' orbitals, made orthogonal by Löwdin's method, and our own script averages over energy, so counts and shares are approximate.", "A shell's centre is the mean energy of the middle 80% of its filled states, over all its element's atoms, and its marks are the means around their 10% and 90% points. Its count includes its share of the bonds, so a formally empty shell has one too.", "In our tests against measurement (in arXiv:1505.05245 and arXiv:2007.11150), r²SCAN put the d states of Zn and Cd 1.6 to 3.2 eV too high.", "Energies are from the Fermi level, and states are counted down to −17 eV. A shell may have gaps between its marks, so its centre is a mean and needn't be a level. Weight in a distant band can pull a mark far out, and the centre too.", "Densities of states are of both spins, and are converged to about 5%, except beside narrow peaks and in dips. Those at the Fermi level are averaged over about 0.1 eV, so beside a steep edge they take in its tail.", "The rest of the states lies in shells that aren't named, such as most elements' outer s, or in no orbital, as between the atoms. Most metals' empty p shells aren't projected on, so their neighbours' counts and shares take in part of that weight.", "The d shell of Sc is wide enough to take in part of the neighbours' states, so its weight in the filled states and at the Fermi level can be too high."], "structure": {"cell": {"a": 4.001, "c": 4.106}, "sites": [["Sc", "1a", 0, 0, 0], ["Zn", "2e", 0, 0.5, 0.5], ["Ga", "1c", 0.5, 0.5, 0]], "relaxed_in": "r²SCAN", "starting_structure": "a calculated one from the Alexandria database"}, "values": {"filled_shells": {"Sc 3d": {"electrons_per_atom": 2.3, "centre_eV": -1.6, "lower_mark_eV": -5.6, "upper_mark_eV": -0.2}, "Zn 3d": {"electrons_per_atom": 9.9, "centre_eV": -7.26, "lower_mark_eV": -7.6, "upper_mark_eV": -6.9}, "Ga 4s": {"electrons_per_atom": 1.4, "centre_eV": -6.24, "lower_mark_eV": -8.7, "upper_mark_eV": -2.6}, "Ga 4p": {"electrons_per_atom": 3.0, "centre_eV": -2.73, "lower_mark_eV": -6.8, "upper_mark_eV": -0.5}}, "states_at_the_fermi_level_per_eV_per_atom": 0.52, "mean_states_per_eV_per_atom_in_ranges_from_the_fermi_level": {"−1.5 to 0 eV": 0.53, "−0.3 to 0 eV": 0.61, "0 to 0.3 eV": 0.44, "0 to 1.5 eV": 0.32}, "shares_at_the_fermi_level_percent": {"Sc 3d": 56, "Ga 4p": 22, "Zn 3d": 2, "Ga 4s": 1, "the rest": 21}, "states_at_the_fermi_level_per_eV_per_atom_of_its_element": {"Sc 3d": 1.16, "Zn 3d": 0.016, "Ga 4s": 0.015, "Ga 4p": 0.45}}, "ground_state": {"method": "r²SCAN", "program": "our DFT code", "energy_above_hull_meV_per_atom": 73, "magnetic_order": "none"}, "notes_on_the_results": {"notes": ["Within 1.5 eV of the Fermi level the density of states, per eV and atom and averaged over about 0.1 eV, is highest (0.64) at −0.25 eV. It stays above half of that from −2.38 to +0.38 eV, which reaches beyond those 1.5 eV. Within 1.5 eV of the Fermi level it is lowest (0.27) at +0.60 eV."]}, "run_times": {"this_property": ["Our DFT code, r²SCAN single point with density of states (4 atoms, 9×9×9 k-mesh, 16×16×16 k-mesh for the density of states): 29 s on 4 vCPUs (Intel Xeon)."]}}